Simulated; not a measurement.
{"formula": "Zr2ON2", "space_group": "P1", "property": "effective masses", "method": {"name": "r²SCAN without spin–orbit coupling or phonons, as the bare bands' conductivity masses, averaged over each edge's carriers at 300 K", "program": "The DFT code and BoltzTraP2 26.3.1", "known_error": "In our tests against HSE06 with spin–orbit coupling, r²SCAN's mean masses were 8% off for the electrons of 12 semiconductors and 13% off for the holes of nine, which were mostly too light."}, "notes": ["A carrier's mass is the harmonic mean over directions.", "The distance to the next band is the least at one k-point, among the states within 0.1 eV of the edge.", "Coordinates of k are in the reciprocal axes of the conventional cell.", "The remaining notes are on the crystal's structure and ground state.", "The gap in r²SCAN is typically 20 to 30% too narrow, by our tests."], "caution": "The crystal's structure or ground state is in some doubt; see the notes after the results.", "structure": {"cell": {"a": 8.776, "b": 8.777, "c": 8.784, "alpha": 109.26, "beta": 109.42, "gamma": 109.55}, "sites": [["Zr", "1a", 0, 0, 0], ["Zr", "1a", 0.0013, 0.5014, 0.5112], ["Zr", "1a", 0.0399, 0.7513, 0.2844], ["Zr", "1a", 0.2193, 0.4704, 0.2501], ["Zr", "1a", 0.2425, 0.2879, 0.5348], ["Zr", "1a", 0.2484, 0.787, 0.036], ["Zr", "1a", 0.2773, 0.0266, 0.7485], ["Zr", "1a", 0.4685, 0.2497, 0.2164], ["Zr", "1a", 0.4869, 0.5004, 0], ["Zr", "1a", 0.5026, 0.9899, 0.4947], ["Zr", "1a", 0.5292, 0.755, 0.7889], ["Zr", "1a", 0.7117, 0.9684, 0.2524], ["Zr", "1a", 0.7499, 0.712, 0.4634], ["Zr", "1a", 0.7517, 0.2057, 0.9668], ["Zr", "1a", 0.791, 0.5335, 0.7518], ["Zr", "1a", 0.9713, 0.2475, 0.7163], ["O", "1a", 0.2383, 0.2205, 0.2726], ["O", "1a", 0.2599, 0.0358, 0.4814], ["O", "1a", 0.5386, 0.4895, 0.7652], ["O", "1a", 0.5554, 0.2806, 0.0208], ["O", "1a", 0.7222, 0.2733, 0.7377], ["O", "1a", 0.7619, 0.7712, 0.7298], ["O", "1a", 0.7681, 0.7325, 0.2262], ["O", "1a", 0.9474, 0.4671, 0.2242], ["N", "1a", 0.0101, 0.2414, 0.9705], ["N", "1a", 0.0321, 0.7737, 0.5392], ["N", "1a", 0.0427, 0.5305, 0.7724], ["N", "1a", 0.2295, 0.9943, 0.9582], ["N", "1a", 0.2331, 0.2614, 0.7717], ["N", "1a", 0.2697, 0.7295, 0.2672], ["N", "1a", 0.2738, 0.5408, 0.53], ["N", "1a", 0.4539, 0.7227, 0.9865], ["N", "1a", 0.4633, 0.5065, 0.2343], ["N", "1a", 0.4884, 0.9608, 0.7317], ["N", "1a", 0.514, 0.0463, 0.2763], ["N", "1a", 0.7278, 0.4576, 0.4721], ["N", "1a", 0.7375, 0.9634, 0.5154], ["N", "1a", 0.7731, 0.0113, 0.0446], ["N", "1a", 0.9683, 0.2265, 0.4531], ["N", "1a", 0.9829, 0.7618, 0.0349]], "relaxed_in": "r²SCAN", "starting_structure": "a calculated one from the Materials Project"}, "values": {"electron_mass_mₑ": 0.72, "electron_masses_by_direction_mₑ": {"at 7° from [110]": 0.63, "at 10° from [101]": 0.72, "at 11° from [011]": 0.84}, "electron_density_of_states_mass_mₑ": 0.72, "effective_density_of_conduction_states_at_300_K_per_cm3": 1.5e+19, "conduction_bottom_at": "Γ", "distance_to_the_next_conduction_band_eV": 0.54, "hole_mass_mₑ": 1.6, "hole_masses_by_direction_mₑ": {"at 5° from [110]": 0.9, "at 5° from [101]": 1.5, "at 5° from [011]": 8.1}, "hole_density_of_states_mass_mₑ": 2.5, "effective_density_of_valence_states_at_300_K_per_cm3": 1e+20, "valence_top_at": "zone-boundary point k = (−0.5, 0.5, 0.5)", "distance_to_the_next_valence_band_eV": 0.09}, "ground_state": {"method": "r²SCAN", "program": "dft", "energy_above_hull_meV_per_atom": 7, "magnetic_order": "none"}, "notes_on_the_results": {"notes": ["The remaining notes are on the crystal's structure and ground state.", "The crystal lies 7 meV per atom above another structure of this formula, one from the Materials Project in space group P1 too but with its atoms arranged differently."]}, "run_times": {"this_property": ["r²SCAN single point with band energies, 5 runs (40 atoms, 3×3×3 k-mesh): from 27 s (bands at 63 k-points) to 5.3 min (bands at 320 k-points) on 16 vCPUs, summing to 12 min.", "BoltzTraP2, band interpolation and Boltzmann transport (40 atoms, 6 bands, 595 irreducible k-points): 5 s on 4 vCPUs (AMD EPYC).", "Together these used 3.3 vCPU-hours."]}}